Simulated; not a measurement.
{"formula": "SrCo2In9", "space_group": "P6/mmm", "property": "optical response and colour of a metal", "method": {"name": "r²SCAN", "program": "dft", "known_error": "In our tests on 21 metals, its reflectance near 633 nm missed the measured one by 4 percentage points in the median, but by 19 to 28 in copper, TiN and AuAl₂, and in an earlier test by 38 in VN."}, "notes": ["The spectrum is that of independent particles, without local fields or spin–orbit coupling. The free electrons' damping isn't calculated, but taken as 0.1 eV. The transitions between bands are smeared by 0.1 eV, and their lifetimes, which would smooth peaks and dips, are left out.", "A reflectance is a flat surface's at normal incidence, and the colour is that of its mirror reflection in daylight. They and ε are means over polarisations. The film is free-standing and has that mean ε, and the sunlight is AM1.5G. The sphere is far smaller than the wavelength, and a value for a range is a mean over photon energy. The dip is the lowest clear local minimum from 390 to 750 nm, and its place is only rough.", "The lowest plasmon is taken as the first energy at which ε₁ rises through zero with an ε₂ under 2, or under 5 if that zero is sharp. The strongest peak of energy loss can lie far higher. Over 8 eV ε₁ often grazes zero, so the plasmon can be many eV wide, and another zero could have counted. Its energy hasn't been tested against measurement.", "The remaining notes are on the crystal's structure and ground state.", "r²SCAN puts the magnetic metals Cr, Fe and Co too low in energy beside many of their compounds, so one that has been made can seem unstable, most of all where that element is among its competing phases."], "values": {"unscreened_plasma_energy_of_free_electrons_eV": 3.01, "least_unscreened_plasma_energy_over_polarisations_eV": 2.8, "polarisation_of_plasmon_and_onset": "along c", "lowest_plasmon_eV": 11.83, "interband_onset_eV": null, "reflectance_percent": {"450 nm": 65, "550 nm": 60, "633 nm": 62, "650 nm": 63}, "permittivity_at_633_nm": {"ε1": -2.3, "ε2": 30}, "dip_in_reflectance": {"wavelength_nm": 570, "reflectance_percent": 60}, "interband_ε2": {"0.5 eV": 12, "0.75 eV": 25, "1 eV": 54, "1.25 eV": 52, "1.5 eV": 42, "2 eV": 28, "3 eV": 19, "5 eV": 4.6}, "plasmonic_quality_−ε1/ε2_at_633_nm": 0.08, "colour_CIELAB": {"L*": 82, "a*": 1, "b*": -3, "C*": 3}, "sunlight_absorbed_by_an_opaque_piece_percent": 38, "daylight_through_a_10_nm_film_percent": 14, "width_of_hyperbolic_range_eV": 0.0, "absorption_of_a_small_sphere_in_water_um2_per_um3": {"400 to 700 nm": 9.7, "700 to 1350 nm": 2.9}, "mean_interband_ε2_from_800_to_2500_nm": 40}, "structure": {"cell": {"a": 8.693, "c": 4.241}, "sites": [["Sr", "1a", 0, 0, 0], ["Co", "2c", "1/3", "2/3", 0], ["In", "3f", 0.5, 0, 0], ["In", "6m", 0.2089, 0.4178, 0.5]], "relaxed_in": "r²SCAN", "starting_structure": "a calculated one, made by putting other elements into a structure from the Materials Project or the Crystallography Open Database and relaxing it with the learned potential PET-OMat"}, "ground_state": {"method": "r²SCAN", "program": "dft", "energy_above_hull_meV_per_atom": 20, "magnetic_order": "none"}, "notes_on_the_results": {"notes": ["The free electrons' plasma energy is 3.01 eV (2.8 across c and 3.4 along c). The plasmon is given for light polarised along c, where the crystal conducts best. That polarisation's ε₁ first rises through zero at 0.48 eV, but with an ε₂ of 19 that is too damped to count as a plasmon. The lowest zero that is sharp, or has little loss, is the plasmon at 11.83 eV.", "Up to 8 eV, the mean ε₂ of the transitions between bands has a local peak of 52 at 1.2 eV. For light polarised along c, the ε₂ of the transitions between bands is already over 1 at 0.3 eV, the lowest energy that is looked at, so no onset is given. A clear window, in which it stays under 1 just above the plasmon, is looked for only where the plasmon lies under 5 eV.", "At 633 nm, by axis, ε is −8.4 + 30i across c and 9.7 + 28i along c. Depending on the polarisation, it reflects 65% across c and 55% along c, a contrast of 11 points by the unrounded values.", "The absorption of a small sphere of it in water has no strong, clear peak between 0.5 and 5 eV, but rises to 79 μm² per μm³ by 5 eV. The sphere's plasmon needs ε₁ near −3.5 and a small ε₂.", "From 1.44 eV to 2.44 eV, ε₁ is negative for one polarisation and positive for another, and that is the widest of several such stretches. But to count as hyperbolic it has to be larger in size than ε₂ in both, and no such range is 0.05 eV wide. Within that stretch it comes nearest at 1.92 eV, where ε is −9.1 + 32i across c and 9.8 + 28i along c."]}, "run_times": {"this_property": ["r²SCAN single point with independent-particle optics (12 atoms, 250 k-points, 174 bands, k·p interpolation between the k-points): 3.0 min on 4 vCPUs (Intel Xeon)."]}}